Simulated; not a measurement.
{"formula": "Ca4ZnGa", "space_group": "P4/mmm", "property": "plasma frequency and Fermi velocity", "method": {"name": "r²SCAN", "program": "The DFT code and BoltzTraP2 26.3.1", "known_error": "In our tests on 28 metals, its plasma frequencies missed the measured ones by 13% in the median and were mostly too high, most of all in the magnets Fe and FeSn, at 1.7 and 2.6 times the measured."}, "notes": ["BoltzTraP2 interpolated the bands from 728 irreducible k-points. The sums over the Fermi surface are at 300 K, without spin–orbit coupling. The plasma frequency is Drude's, unscreened. All electrons are taken to have one mean free path λ, which isn't calculated. Correlations that make electrons heavier are left out.", "These are the figures of the magnetic order that is given, and can change much with that order."], "caution": "The crystal's structure or ground state is in some doubt; see the notes after the results.", "structure": {"cell": {"a": 3.683, "c": 13.361}, "sites": [["Ca", "2g", 0, 0, 0.367], ["Ca", "2h", 0.5, 0.5, 0.1331], ["Zn", "1a", 0, 0, 0], ["Ga", "1d", 0.5, 0.5, 0.5]], "relaxed_in": "r²SCAN", "starting_structure": "a calculated one from the Alexandria database"}, "values": {"plasma_frequency_eV": 3.94, "rms_fermi_velocity_1e5_m_per_s": 4.98, "resistivity_times_mean_free_path_1e-16_ohm_m2": 17.7, "lowest_plasma_frequency_eV": 3.79, "highest_plasma_frequency_eV": 4.02, "resistivity_times_mean_free_path_along_best_axis_1e-16_ohm_m2": 17.5, "resistivity_times_mean_free_path_along_worst_axis_1e-16_ohm_m2": 18.0, "spin_polarisation_of_current_percent": 1}, "ground_state": {"method": "r²SCAN", "program": "dft", "energy_above_hull_meV_per_atom": 33, "magnetic_order": "ferromagnetic", "kind_of_order_is_decided_in_this_method": false}, "notes_on_the_results": {"notes": ["The plasma frequency is 4.02 eV in the ab plane and 3.79 along c, with a root mean square of 3.94.", "The resistivity times λ is 17.5 × 10⁻¹⁶ Ω m² in the ab plane and 18.0 along c, with a harmonic mean of 17.7.", "The mean plasma frequency is 2.81 eV for the majority spin and 2.77 eV for the minority spin, which add in squares. In these sums the two spins have 0.37 and 0.35 states per eV and atom, with root-mean-square velocities of 4.95 and 5.01 × 10⁵ m/s. With one relaxation time, the current's spin polarisation is 1%, in favour of the majority spin.", "The remaining notes are on the crystal's structure and ground state.", "The magnetic order is undecided, since the lowest states are too close to rank with confidence. DFT often gives a metal weak moments that the real one lacks, so this one's may not be real."]}, "run_times": {"this_property": ["r²SCAN single point with band energies, 7 runs (6 atoms, 484 k-points, spin-polarised): from 14 s (bands at 128 k-points) to 28 s (bands at 320 k-points) on 16 vCPUs (AMD EPYC), summing to 2.5 min.", "BoltzTraP2, band interpolation and Boltzmann transport, 4 runs (6 atoms, 10 bands): from 9 s (56 irreducible k-points) to 14 s (728 irreducible k-points) on 4 vCPUs (AMD EPYC), summing to 44 s.", "Together these used 42 vCPU-minutes."]}}